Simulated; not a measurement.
{"formula": "NiPtTeO6", "space_group": "P4_2nm", "property": "Bader charges", "method": {"name": "r²SCAN+U (U = 2.4 eV on Ni), with Bader's analysis of the density", "program": "our DFT code", "known_error": "In our tests on over 100 crystals, our DFT code's and VASP's mean charges of an element differed by 0.01 e in the median, and by about 0.3 e at most, in perchlorates, where our DFT code's match a calculation with all the electrons."}, "notes": ["A Bader charge is not an oxidation state: in a salt it's usually smaller, and in an alloy it also counts how the atoms share the space.", "Our own script averages the atoms' charges, and gives any maximum of the density on a bond between two like atoms of a non-metal or metalloid to those atoms.", "The values leave out spin–orbit coupling.", "The remaining notes are on the crystal's structure and ground state.", "In our tests on oxides of divalent Mn or Ni, the gap in r²SCAN with a U was mostly too narrow, by up to 1.8 eV.", "r²SCAN+U can choose the wrong magnetic order, or give one to a crystal that really has none."], "structure": {"cell": {"a": 4.589, "c": 9.258}, "sites": [["Ni", "2a", 0, 0, 0], ["Pt", "2a", 0, 0, 0.3331], ["Te", "2a", 0, 0, 0.6684], ["O", "4c", 0.1898, 0.1898, 0.5045], ["O", "4c", 0.192, 0.192, 0.8293], ["O", "4c", 0.1992, 0.1992, 0.1665]], "relaxed_in": "r²SCAN+U (U = 2.4 eV on Ni)", "starting_structure": "a calculated one from the Alexandria database"}, "values": {"mean_charges_e": {"Ni": 1.42, "Pt": 1.73, "Te": 3.36, "O": -1.09}, "mean_basin_volumes_Å3": {"Ni": 8.3, "Pt": 12.4, "Te": 9.0, "O": 11.3}}, "ground_state": {"method": "r²SCAN+U", "program": "our DFT code", "energy_above_hull_meV_per_atom": 0, "magnetic_order": "antiferromagnetic"}, "run_times": {"this_property": ["Our DFT code, r²SCAN+U single point with Bader charges (36 atoms, 96 k-points, spin-polarised): 1.8 min on 16 vCPUs (AMD EPYC)."]}}